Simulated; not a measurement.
{"material": "amorphous Si₅₅Zn₃₄P₁₁ oxide", "family": "silicate glasses and oxynitrides", "design": {"base": "Si", "second": "Zn", "second_percent": 34, "third": "P", "third_percent": 11, "fourth": null, "fourth_percent": 0, "nitrogen": 0}, "nominal_atomic_percent": {"O": 63.17, "P": 4.05, "Si": 20.26, "Zn": 12.52}, "method": "One cell of this glass, which learned potentials quenched from the melt and DFT then relaxed. One cell's values scatter about the glass's. Springs kept the hot anions from pairing. So fast a quench leaves more disorder than a real glass has, and the composition may really crystallise or unmix. VASP then calculated the cells in r²SCAN+rVV10 at one k-point, without spin. A cell counts as relaxed if no force is over 0.15 eV/Å. A learned potential proposes how the ions follow a strain or a field, and directions in which it slides are pinned. That can leave one cell's modulus a fifth too high. The moduli are Voigt's averages, an upper bound. Neighbours are counted within 1.32 times the cation's usual distance to its three nearest anions, and their means are over the cations. The mean bond length averages each kind of bond's median. The formation energy is from the elements' crystals and molecules, whose runs had their own cutoff and k-meshes, with no correction. The electrons' responses are plain r²SCAN's. The spectrum is of independent electrons on a finer mesh, with the empty bands raised by HSE06's shift. Tauc's line is fitted where α is 30,000 to 200,000 per cm, and no gap is given where it ends well below the cells' lowest transitions. The index is at 633 nm, from ε∞ in a finite field, with that spectrum's dispersion.", "check_against_measurements": {"summary": "Against measurements on dense films and bulk glasses of oxides and oxynitrides, this method's mean error, and its root-mean-square error in a change, were: density 1% low and 5% (45 cases); Young's modulus 18% low and 21% (29 cases); index 1% high and 3% (34 cases); dielectric constant κ 3% low and 37% (76 cases); Tauc gap 13% low and 23% (31 cases, and 1 with no value). Over amorphous materials of all sorts, they were 1% high and 2% for 50 bond lengths, and 1% high and 13% for 53 coordination numbers. No formation energy or thermal conductivity was compared.", "properties": {"density": {"bar": "met", "least_change_taken_as_resolved": "12%"}, "Young's modulus": {"bar": "missed, with an error in a change of 21% (23% among films), against a bar of 11% and 64% for predicting no change", "least_change_taken_as_resolved": "26%"}, "refractive index": {"bar": "missed, with an error in a change of 4.1% among films, against a bar of 3.5% and 19% for predicting no change", "least_change_taken_as_resolved": "7%"}, "dielectric constant κ": {"bar": "missed, with an error in a change of 37% (45% among films), against a bar of 15% and 90% for predicting no change", "least_change_taken_as_resolved": "57%"}, "Tauc gap": {"bar": "missed, with an error in a change of 23%, against a bar of 9% and 39% for predicting no change", "least_change_taken_as_resolved": "26%"}, "mean bond length": {"bar": "missed, with an error in a change of 2.7% among films, against a bar of 2% and 22% for predicting no change", "least_change_taken_as_resolved": "4%"}, "mean coordination number": {"bar": "missed, with an error in a change of 13% (15% among films), against a bar of 10% and 69% for predicting no change", "least_change_taken_as_resolved": "17%"}}}, "atoms_in_the_cell": {"O": 63, "P": 4, "Si": 20, "Zn": 13}, "density_g_per_cm3": 3.042, "youngs_modulus_gpa": 67.824, "mean_coordination": 4.081, "mean_bond_length_angstrom": 1.739, "formation_energy_ev_per_atom": -2.528, "static_dielectric_constant": 5.923, "refractive_index": 1.568, "tauc_gap_ev": 5.22, "bulk_modulus_gpa": 52.171, "shear_modulus_gpa": 26.425, "electronic_dielectric_constant": 2.425, "hse06_gap_between_levels_at_gamma_ev": 5.091, "failures": [], "structure_from_the_learned_potential": {"cubic_cell_side_angstrom": 11.165, "positions_angstrom": {"O": [[0.787, 6.852, 8.691], [0.475, 2.968, 0.537], [8.794, 7.499, 7.27], [8.095, 5.256, 8.478], [6.01, 0.276, 5.621], [4.179, 2.66, 3.91], [6.381, 6.212, 10.733], [4.334, 1.745, 10.241], [0.731, 0.148, 9.521], [5.517, 3.453, 1.807], [6.363, 7.165, 8.246], [6.778, 2.38, 4.086], [6.23, 0.065, 2.95], [10.25, 9.241, 8.893], [0.742, 0.246, 7.061], [1.955, 2.839, 9.712], [7.915, 4.846, 1.27], [5.844, 4.783, 3.998], [8.9, 6.924, 2.134], [7.534, 9.97, 7.12], [7.036, 1.287, 7.819], [7.045, 5.851, 6.076], [3.037, 7.523, 3.645], [10.547, 4.532, 8.64], [8.472, 5.05, 3.763], [8.388, 0.341, 4.477], [8.445, 9.382, 1.686], [1.487, 2.642, 3.463], [10.335, 4.993, 2.048], [10.134, 6.323, 10.597], [1.641, 9.999, 5.167], [2.757, 0.975, 8.242], [4.358, 6.434, 2.086], [9.058, 3.469, 6.665], [9.921, 10.602, 11.163], [0.842, 7.109, 6.193], [4.572, 5.122, 6.24], [9.71, 2.428, 3.507], [7.345, 8.579, 10.148], [4.015, 3.246, 8.035], [2.61, 3.327, 5.794], [2.182, 9.704, 8.28], [5.315, 7.24, 4.625], [4.63, 8.186, 9.91], [8.523, 2.898, 9.263], [7.267, 0.643, 10.327], [10.455, 9.619, 6.058], [3.139, 7.62, 7.081], [5.175, 10.583, 8.148], [8.247, 8.435, 4.181], [1.265, 5.042, 10.459], [11.074, 8.746, 1.598], [1.617, 6.173, 1.723], [2.87, 4.908, 3.72], [4.501, 9.318, 2.852], [6.406, 7.734, 2.347], [2.317, 5.158, 7.589], [10.971, 0.584, 4.896], [9.407, 0.523, 8.825], [10.185, 11.144, 2.503], [2.919, 3.766, 0.662], [3.794, 0.61, 1.927], [5.517, 10.331, 0.586]], "P": [[0.403, 10.608, 5.722], [1.66, 11.084, 8.302], [1.64, 3.637, 11.034], [8.888, 5.35, 2.355]], "Si": [[10.042, 9.901, 1.475], [8.037, 1.358, 9.108], [7.916, 8.141, 2.692], [4.845, 7.746, 3.101], [4.919, 10.678, 2.062], [10.365, 10.665, 9.616], [5.656, 5.789, 5.242], [6.783, 0.746, 4.276], [3.407, 4.21, 6.87], [6.374, 11.106, 7.181], [5.564, 3.31, 3.416], [2.698, 3.343, 4.16], [6.07, 7.55, 9.839], [3.345, 2.258, 9.106], [9.091, 3.96, 8.155], [0.048, 5.667, 9.581], [9.804, 0.864, 3.775], [7.581, 6.446, 7.461], [1.857, 6.684, 7.399], [2.8, 6.175, 2.725]], "Zn": [[8.321, 8.971, 8.569], [10.683, 8.013, 7.329], [4.061, 2.242, 1.08], [4.002, 8.888, 8.275], [8.521, 9.51, 5.591], [7.377, 10.116, 0.207], [0.085, 3.283, 2.426], [2.28, 8.167, 5.24], [8.277, 5.771, 10.668], [8.747, 3.523, 4.849], [11.142, 6.892, 1.231], [5.309, 0.094, 10.05], [5.781, 5.316, 1.206]]}}, "structure_relaxed_by_dft": {"cubic_cell_side_angstrom": 11.156, "positions_angstrom": {"O": [[0.798, 6.85, 8.685], [0.457, 2.98, 0.519], [8.786, 7.507, 7.253], [8.112, 5.266, 8.475], [5.995, 0.282, 5.617], [4.178, 2.66, 3.895], [6.373, 6.206, 10.724], [4.328, 1.732, 10.236], [0.738, 0.147, 9.525], [5.522, 3.445, 1.789], [6.36, 7.159, 8.24], [6.773, 2.382, 4.08], [6.22, 0.065, 2.946], [10.255, 9.238, 8.887], [0.725, 0.242, 7.071], [1.96, 2.842, 9.708], [7.915, 4.835, 1.263], [5.84, 4.786, 3.983], [8.884, 6.915, 2.121], [7.524, 9.97, 7.127], [7.026, 1.297, 7.815], [7.048, 5.832, 6.074], [3.038, 7.507, 3.652], [10.556, 4.524, 8.627], [8.466, 5.048, 3.753], [8.376, 0.34, 4.474], [8.436, 9.375, 1.691], [1.484, 2.625, 3.444], [10.327, 4.994, 2.041], [10.125, 6.315, 10.58], [1.644, 10.009, 5.182], [2.745, 0.972, 8.237], [4.354, 6.423, 2.089], [9.047, 3.461, 6.658], [9.903, 10.604, 0.002], [0.844, 7.094, 6.179], [4.57, 5.108, 6.229], [9.7, 2.428, 3.496], [7.341, 8.573, 10.147], [4.02, 3.235, 8.024], [2.607, 3.312, 5.785], [2.176, 9.696, 8.262], [5.318, 7.239, 4.633], [4.622, 8.191, 9.903], [8.52, 2.905, 9.264], [7.258, 0.64, 10.32], [10.449, 9.606, 6.045], [3.144, 7.617, 7.064], [5.16, 10.576, 8.142], [8.257, 8.424, 4.178], [1.275, 5.04, 10.45], [11.057, 8.727, 1.585], [1.612, 6.175, 1.718], [2.856, 4.897, 3.717], [4.5, 9.31, 2.866], [6.398, 7.72, 2.352], [2.318, 5.149, 7.58], [10.954, 0.588, 4.905], [9.399, 0.527, 8.816], [10.184, 11.126, 2.513], [2.901, 3.756, 0.679], [3.781, 0.606, 1.923], [5.508, 10.304, 0.591]], "P": [[0.397, 10.605, 5.727], [1.654, 11.072, 8.3], [1.635, 3.635, 11.025], [8.881, 5.347, 2.348]], "Si": [[10.032, 9.893, 1.475], [8.029, 1.365, 9.105], [7.91, 8.133, 2.69], [4.835, 7.736, 3.109], [4.907, 10.664, 2.063], [10.359, 10.663, 9.613], [5.657, 5.782, 5.239], [6.774, 0.747, 4.272], [3.406, 4.197, 6.861], [6.361, 11.104, 7.179], [5.565, 3.311, 3.401], [2.693, 3.329, 4.15], [6.062, 7.549, 9.836], [3.346, 2.251, 9.098], [9.094, 3.956, 8.149], [0.059, 5.665, 9.569], [9.792, 0.864, 3.775], [7.58, 6.446, 7.454], [1.862, 6.676, 7.389], [2.795, 6.165, 2.72]], "Zn": [[8.324, 8.981, 8.576], [10.678, 8.003, 7.32], [4.056, 2.24, 1.08], [4.002, 8.882, 8.259], [8.503, 9.481, 5.605], [7.376, 10.119, 0.213], [0.082, 3.288, 2.418], [2.273, 8.176, 5.232], [8.269, 5.756, 10.645], [8.75, 3.528, 4.843], [11.127, 6.879, 1.21], [5.295, 0.072, 10.051], [5.789, 5.321, 1.21]]}}, "run_times": ["melt and quench on the learned potential PET-MAD-S 1.6 (with VASP's single points, to correct its pressure), 6 runs (98 to 100 atoms): 5,337 to 7,757 s each on 4 vCPUs (AMD EPYC).", "r²SCAN+rVV10 relaxation in VASP, 6 runs (98 to 100 atoms): 488 to 1,727 s each on 16 vCPUs (AMD EPYC, Intel Xeon).", "r²SCAN response to a field in VASP, 4 runs (98 to 100 atoms): 1,098 to 2,400 s each on 16 vCPUs (AMD EPYC, Intel Xeon).", "r²SCAN+rVV10 force constants in VASP, 4 runs (98 to 100 atoms): 1,006 to 1,727 s each on 16 vCPUs (AMD EPYC, Intel Xeon).", "r²SCAN+rVV10 elastic constants in VASP, 5 runs (98 to 100 atoms): 1,805 to 2,602 s each on 16 vCPUs (AMD EPYC, Intel Xeon).", "HSE06 levels in VASP, 4 runs (98 to 100 atoms): 129 to 220 s each on 16 vCPUs (AMD EPYC, Intel Xeon).", "r²SCAN optical spectrum in VASP, 4 runs (98 to 100 atoms): 521 to 713 s each on 16 vCPUs (AMD EPYC, Intel Xeon).", "r²SCAN response to a field in VASP (again, by damped steps, as the Born charges had missed their sum rule), 2 runs (98 to 100 atoms): 1,378 to 2,626 s each on 16 vCPUs (AMD EPYC, Intel Xeon).", "r²SCAN+rVV10 elastic constants in VASP, with no result: 2,185 s on 16 vCPUs (Intel Xeon)."]}